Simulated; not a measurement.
{"formula": "Sr3ZnNb2O9", "space_group": "P-3m1", "property": "band gap", "method": {"name": "HSE06, without phonons or spin–orbit coupling, but for the values that name the coupling", "program": "dft"}, "values": {"band_gap_eV": 4.35, "gap_type": "indirect", "valence_top_at": "A", "conduction_bottom_at": "Γ", "least_direct_gap_eV": 4.63, "least_direct_gap_at": "Γ", "band_gap_with_spin_orbit_eV": 4.32}, "structure": {"cell": {"a": 5.671, "c": 6.971}, "sites": [["Sr", "1a", 0, 0, 0], ["Sr", "2d", "1/3", "2/3", 0.3349], ["Zn", "1b", 0, 0, 0.5], ["Nb", "2d", "1/3", "2/3", 0.8208], ["O", "3e", 0.5, 0, 0], ["O", "6i", 0.1697, 0.8303, 0.6733]], "relaxed_in": "r²SCAN", "starting_structure": "a calculated one from the Materials Project"}, "ground_state": {"method": "r²SCAN", "program": "dft", "energy_above_hull_meV_per_atom": 0, "band_gap_eV": 3.27, "magnetic_order": "none"}, "notes_on_the_results": {"notes": ["The gap with spin–orbit coupling is HSE06's, less the 0.03 eV that the coupling takes from the gap in r²SCAN on this structure."], "on_the_method": {"known_error": "In our tests on 35 oxides of early transition metals to which it gave over 4 eV, HSE06's gap was always wider than the measured one, mostly an edge of absorption, by 1.0 eV on average."}}, "run_times": {"this_property": ["HSE06 single point with band energies (15 atoms, 36 k-points, bands at 5 k-points): 11 s on 16 vCPUs (AMD EPYC).", "r²SCAN+SOC single point with band energies (15 atoms, 4×4×4 k-mesh, with a search for the band edges over many further k-points): 10 s on 16 vCPUs (AMD EPYC).", "Together these used 5.6 vCPU-minutes.", "Of these, the runs added for a study of the band edges with spin–orbit coupling (methods run: r²SCAN+SOC) used 2.7 vCPU-minutes.", "A calculation may also rest on runs that weren't added for it."]}}